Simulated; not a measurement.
{"formula": "Hf4CuIn", "space_group": "P4/mmm", "property": "Bader charges", "method": {"name": "r²SCAN, with Bader's analysis of the density", "program": "our DFT code", "known_error": "In our tests on over 100 crystals, our DFT code's and VASP's mean charges of an element differed by 0.01 e in the median, and by about 0.3 e at most, in perchlorates, where our DFT code's match a calculation with all the electrons."}, "notes": ["Sites are numbered by element in the order of the structure's list, and are given only where an element's atoms differ by 0.05 e or more.", "A Bader charge is not an oxidation state: in a salt it's usually smaller, and in an alloy it also counts how the atoms share the space.", "Our own script averages the atoms' charges, and gives any maximum of the density on a bond between two like atoms of a non-metal or metalloid to those atoms.", "Electrons between the atoms, as in an electride, count as an atom's unless the density has a maximum there.", "The values leave out spin–orbit coupling."], "values": {"mean_charges_e": {"Hf": 0.53, "Cu": -1.26, "In": -0.86}, "charges_of_unlike_sites_e": {"Hf1": 0.23, "Hf2": 0.83}, "mean_basin_volumes_Å3": {"Hf": 19.2, "Cu": 18.8, "In": 26.3}}, "structure": {"cell": {"a": 3.125, "c": 12.484}, "sites": [["Hf", "2g", 0, 0, 0.313], ["Hf", "2h", 0.5, 0.5, 0.1409], ["Cu", "1a", 0, 0, 0], ["In", "1d", 0.5, 0.5, 0.5]], "relaxed_in": "r²SCAN", "starting_structure": "a calculated one from the Alexandria database"}, "ground_state": {"method": "r²SCAN", "program": "our DFT code", "energy_above_hull_meV_per_atom": 3, "magnetic_order": "none"}, "run_times": {"this_property": ["Our DFT code, r²SCAN single point with Bader charges (6 atoms, 726 k-points): 30 s on 4 vCPUs (AMD EPYC)."]}}